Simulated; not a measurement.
{"formula": "Ca3LaTe4", "space_group": "Cmmm", "property": "optical response and colour of a metal", "method": {"name": "r²SCAN+rVV10", "program": "dft", "known_error": "In our tests on 21 metals, its reflectance near 633 nm missed the measured one by 4 percentage points in the median, but by 19 to 28 in copper, TiN and AuAl₂, and in an earlier test by 38 in VN."}, "notes": ["The spectrum is that of independent particles, without local fields or spin–orbit coupling. The free electrons' damping isn't calculated, but taken as 0.1 eV. The transitions between bands are smeared by 0.1 eV, and their lifetimes, which would smooth peaks and dips, are left out.", "A reflectance is a flat surface's at normal incidence, and the colour is that of its mirror reflection in daylight. They and ε are means over polarisations. The film is free-standing and has that mean ε, and the sunlight is AM1.5G. The sphere is far smaller than the wavelength, and a value for a range is a mean over photon energy.", "r²SCAN+rVV10 misplaces the f levels of La, so the transitions from or to them are unreliable.", "The lowest plasmon is taken as the first energy at which ε₁ rises through zero with an ε₂ under 2, or under 5 if that zero is sharp. The strongest peak of energy loss can lie far higher."], "structure": {"cell": {"a": 9.032, "b": 12.743, "c": 4.488}, "sites": [["Ca", "2a", 0, 0, 0], ["Ca", "4f", 0.25, 0.25, 0.5], ["La", "2b", 0.5, 0, 0], ["Te", "4h", 0.2432, 0, 0.5], ["Te", "4i", 0, 0.2471, 0]], "relaxed_in": "r²SCAN+rVV10", "starting_structure": "a calculated one from the Alexandria database"}, "values": {"unscreened_plasma_energy_of_free_electrons_eV": 2.94, "least_unscreened_plasma_energy_over_polarisations_eV": 2.76, "polarisation_of_plasmon_and_onset": "along c", "lowest_plasmon_eV": 1.1, "interband_onset_eV": 1.22, "width_of_clear_window_above_plasmon_eV": 0.12, "reflectance_percent": {"450 nm": 23, "550 nm": 18, "633 nm": 14, "650 nm": 13}, "permittivity_at_633_nm": {"ε1": 4.8, "ε2": 0.57}, "interband_ε2": {"0.5 eV": 0.08, "0.75 eV": 0.58, "1 eV": 1.1, "1.25 eV": 1.0, "1.5 eV": 1.1, "2 eV": 0.44, "3 eV": 1.9, "5 eV": 7.1}, "colour_CIELAB": {"L*": 49, "a*": -1, "b*": -11, "C*": 11}, "sunlight_absorbed_by_an_opaque_piece_percent": 75, "daylight_through_a_10_nm_film_percent": 88, "width_of_hyperbolic_range_eV": 0.0, "absorption_of_a_small_sphere_in_water_um2_per_um3": {"400 to 700 nm": 1.9, "700 to 1350 nm": 11}, "mean_interband_ε2_from_800_to_2500_nm": 0.89}, "ground_state": {"method": "r²SCAN+rVV10", "program": "dft", "energy_above_hull_meV_per_atom": 33, "magnetic_order": "none"}, "notes_on_the_results": {"notes": ["The free electrons' plasma energy is 2.94 eV (3.0 along a, 2.8 along b and 3.1 along c). The plasmon is given for light polarised along c, where the crystal conducts best. With the transitions between bands, the lowest plasmon lies at 1.10 eV, where that polarisation's ε₁ rises through zero and ε₂, with the free electrons' part, is 1.1. By axis, the lowest plasmons are: 1.15 eV along a, 1.11 eV along b and 1.10 eV along c.", "Up to 8 eV, the mean ε₂ of the transitions between bands has 5 peaks, of which the lowest in energy and the most prominent are 1.5 at 0.9 eV, 9.0 at 4.4 eV, 10 at 5.6 eV and 8.1 at 7.0 eV. For light polarised along c, the ε₂ of the transitions between bands first reaches 1 at 1.22 eV. It stays under 1 from the plasmon up to 1.22 eV, which is a clear window of 0.12 eV.", "At 633 nm, depending on the polarisation, it reflects 15% along a, 15% along b and 12% along c, a contrast of 4 points by the unrounded values.", "Between 0.5 and 5 eV, a small sphere of it in water absorbs with its most prominent peak at 0.94 eV, where its cross-section for each volume is 49 μm² per μm³ and ε is −3.4 + 1.3i for the polarisation that absorbs most. The sphere's plasmon needs ε₁ near −3.5 and a small ε₂.", "From 6.42 eV to 6.52 eV, ε₁ is negative for one polarisation and positive for another, and that is the widest of several such stretches. But to count as hyperbolic it has to be larger in size than ε₂ in both, and no such range is 0.05 eV wide. Within that stretch it comes nearest at 6.48 eV, where ε is −0.71 + 6.8i along a, 0.09 + 7.0i along b and −0.22 + 6.6i along c."]}, "run_times": {"this_property": ["r²SCAN+rVV10 single point with independent-particle optics (8 atoms, 240 k-points, 120-point k-mesh for the optics, 151 bands, k·p interpolation between the k-points): 88 s on 4 vCPUs (AMD EPYC)."]}}